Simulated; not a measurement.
{"material": "amorphous Lu₂O₃ on SiGe", "family": "amorphous insulators on silicon, germanium and other cubic channels", "design": {"channel": "SiGe", "host": "Lu", "guest": null, "share": 0.2, "nitrogen": 0}, "what": "one periodic stack of amorphous Lu₂O₃ and SiGe(001), with two interfaces", "formula": "Lu46Ge44O85Si44", "method": "A stack is periodic, with two abrupt interfaces on SiGe(001), and has no native oxide, interlayer, hydrogen or fixed charge. The insulator has just enough extra anions to take the electrons of the faces' cut bonds. The channel is an unstrained, ordered cell of eight atoms, and not a random alloy. The insulator was melted and quenched between the faces by the learned potential PET-MAD, with every mass set to 25 u, under restraints that keep the channel whole, its back bonds free of anions, the anions apart and the film unpolarised. Then r²SCAN relaxed it for up to about eight steps at one k-point, with the channel's inner planes held, and lined up the two sides by the potentials at their atoms. The insulator's edges are medians over 6 cells of the glass alone, which PET-MAD quenched and r²SCAN relaxed. They are from PBE0 with 1/ε∞ of exact exchange, in one snapshot of PET-MAD's zero-point and 300 K vibrations. The channel's edges are HSE06's at r²SCAN's lattice, with the valence edge raised as spin–orbit coupling raises r²SCAN's. The code is our DFT code, but for the channel's lattice and spin–orbit shift and the glass's ε∞, which are VASP's.", "check_against_measurements": {"summary": "This method failed its check, against internal photoemission from one group on 12 channels and photoemission from seven groups on silicon. Between channels, a change in the insulator's conduction edge over the channel's valence edge was 0.68 eV off (root mean square), where 0.5 was allowed and predicting no change gives 0.70. A change of insulator was 0.69 eV off for electrons, against 0.64, and 0.87 for holes, against 0.92. Without silica, both were about twice as far off as predicting no change. Against internal photoemission, the conduction edges of insulators other than silica lay 0.5 eV too low on silicon, on average, and 0.5 eV too high on germanium. Barriers for holes were 0.7 eV too high on average, and Al₂O₃'s and HfO₂'s on silicon 0.9 to 2.3 eV too high. Nine of the alloy channels weren't compared, SiGe among them. The channel's gap, which the barrier for electrons subtracts, is unchecked, as are the density, the permittivity and the bonds.", "properties": {}}, "caveats": ["The potential feels no long-range field, and it sets where the ions near the interface end up, and so the interface's dipole. Melting eight pairs again in r²SCAN moved their mean barriers by up to 0.7 eV, and the standard errors leave that out.", "A stack has a gap if r²SCAN gives it over 0.3 eV at its one k-point. The others are averaged in, and the mean is unsound if they are the majority.", "By our own rule, a cell is partly crystallised if its cations' strongest Bragg peak is over half a perfect crystal's. Glassy ones have 0.15 to 0.4 of it, and some lie between.", "The hybrid's gaps of these glasses can miss those of real films by about 2 eV either way. Silica's is 9.9 eV against a measured 8.9 (Afanas'ev and Stesmans, 2000)."], "this_stack": {"electron_barrier_ev": 2.279, "hole_barrier_ev": 2.334, "r2scan_gap_at_one_k_point_ev": 0.838}, "mean_of_all_stacks": {"electron_barrier_ev": 2.129, "hole_barrier_ev": 2.485, "percent_with_a_gap": 90.0}, "partly_crystallised": false, "strongest_bragg_peak_of_the_cations": 0.472, "mean_atom_of_the_channel_faces": {"bonds_to_insulator_anions": 2.062, "bonds_to_insulator_cations": 0.062, "bonds_along_the_face": 0.0, "share_with_under_four_bonds": 0.0}, "largest_force_left_ev_angstrom": 0.046, "quench_ps": 14.4, "structure_from_learned_potential": {"lattice_angstrom": [[11.106, 0.0, 0.0], [0.0, 11.106, 0.0], [0.0, 0.0, 30.218]], "sites_fractional": [["Si", 0.0399, 0.0264, 0.4603], ["Ge", 0.2573, 0.2438, 0.455], ["Si", 0.0315, 0.5194, 0.4578], ["Ge", 0.2415, 0.7292, 0.4572], ["Si", 0.5391, 0.0016, 0.4481], ["Ge", 0.7459, 0.2261, 0.4665], ["Si", 0.5489, 0.5314, 0.4648], ["Ge", 0.7657, 0.7502, 0.4528], ["Si", 0.1331, 0.3816, 0.4125], ["Ge", 0.3939, 0.1225, 0.4094], ["Si", 0.128, 0.8772, 0.4145], ["Ge", 0.3956, 0.6196, 0.4161], ["Si", 0.6339, 0.3762, 0.4196], ["Ge", 0.8902, 0.1268, 0.4164], ["Si", 0.6421, 0.8705, 0.4054], ["Ge", 0.9001, 0.6259, 0.4103], ["Si", 0.0071, 0.2546, 0.3685], ["Ge", 0.2515, 0.002, 0.3675], ["Si", 0.0105, 0.758, 0.366], ["Ge", 0.2574, 0.5055, 0.3677], ["Si", 0.5121, 0.2591, 0.3681], ["Ge", 0.76, 0.0098, 0.3661], ["Si", 0.5045, 0.7498, 0.3667], ["Ge", 0.7534, 0.5016, 0.3697], ["Si", 0.1223, 0.125, 0.3216], ["Ge", 0.3778, 0.375, 0.3216], ["Si", 0.1223, 0.625, 0.3216], ["Ge", 0.3778, 0.875, 0.3216], ["Si", 0.6223, 0.125, 0.3216], ["Ge", 0.8778, 0.375, 0.3216], ["Si", 0.6223, 0.625, 0.3216], ["Ge", 0.8778, 0.875, 0.3216], ["Si", 0.0027, 0.0, 0.2757], ["Ge", 0.2472, 0.25, 0.2757], ["Si", 0.0027, 0.5, 0.2757], ["Ge", 0.2472, 0.75, 0.2757], ["Si", 0.5027, 0.0, 0.2757], ["Ge", 0.7472, 0.25, 0.2757], ["Si", 0.5027, 0.5, 0.2757], ["Ge", 0.7472, 0.75, 0.2757], ["Si", 0.1223, 0.375, 0.2297], ["Ge", 0.3778, 0.125, 0.2297], ["Si", 0.1223, 0.875, 0.2297], ["Ge", 0.3778, 0.625, 0.2297], ["Si", 0.6223, 0.375, 0.2297], ["Ge", 0.8778, 0.125, 0.2297], ["Si", 0.6223, 0.875, 0.2297], ["Ge", 0.8778, 0.625, 0.2297], ["Si", 0.0027, 0.25, 0.1838], ["Ge", 0.2472, 0.0, 0.1838], ["Si", 0.0027, 0.75, 0.1838], ["Ge", 0.2472, 0.5, 0.1838], ["Si", 0.5027, 0.25, 0.1838], ["Ge", 0.7472, 0.0, 0.1838], ["Si", 0.5027, 0.75, 0.1838], ["Ge", 0.7472, 0.5, 0.1838], ["Si", 0.1223, 0.125, 0.1378], ["Ge", 0.3778, 0.375, 0.1378], ["Si", 0.1223, 0.625, 0.1378], ["Ge", 0.3778, 0.875, 0.1378], ["Si", 0.6223, 0.125, 0.1378], ["Ge", 0.8778, 0.375, 0.1378], ["Si", 0.6223, 0.625, 0.1378], ["Ge", 0.8778, 0.875, 0.1378], ["Si", 0.9971, 0.0005, 0.0917], ["Ge", 0.2433, 0.2556, 0.092], ["Si", 0.9957, 0.5102, 0.0911], ["Ge", 0.2356, 0.7636, 0.0911], ["Si", 0.4931, 0.0045, 0.0913], ["Ge", 0.7441, 0.2453, 0.0924], ["Si", 0.4953, 0.5034, 0.0891], ["Ge", 0.7439, 0.7506, 0.0881], ["Si", 0.1052, 0.3748, 0.0482], ["Ge", 0.3632, 0.1281, 0.0445], ["Si", 0.0938, 0.8713, 0.0427], ["Ge", 0.3564, 0.6333, 0.0438], ["Si", 0.6117, 0.3599, 0.0467], ["Ge", 0.86, 0.1113, 0.0443], ["Si", 0.6005, 0.8705, 0.0454], ["Ge", 0.8826, 0.6339, 0.0379], ["Si", 0.98, 0.2498, 0.0057], ["Ge", 0.1928, 0.0404, 0.0023], ["Si", 0.9761, 0.6984, 0.9671], ["Ge", 0.2002, 0.5191, 0.9992], ["Si", 0.5095, 0.2189, 0.9978], ["Ge", 0.7057, 0.9993, 0.9945], ["Si", 0.4779, 0.7565, 0.9955], ["Ge", 0.7678, 0.4548, 0.0035], ["Lu", 0.6933, 0.6445, 0.914], ["O", 0.0039, 0.9945, 0.5107], ["Lu", 0.5207, 0.9154, 0.9024], ["O", 0.9866, 0.7843, 0.6679], ["Lu", 0.4041, 0.6851, 0.845], ["O", 0.675, 0.7035, 0.6766], ["O", 0.2388, 0.0217, 0.9479], ["O", 0.6671, 0.1536, 0.7769], ["O", 0.5167, 0.6996, 0.7885], ["O", 0.0895, 0.2774, 0.5688], ["O", 0.0529, 0.0236, 0.6016], ["Lu", 0.0438, 0.3232, 0.8165], ["O", 0.6539, 0.6363, 0.4716], ["Lu", 0.6622, 0.8635, 0.6269], ["O", 0.2128, 0.673, 0.8781], ["O", 0.5545, 0.0061, 0.5779], ["O", 0.555, 0.9729, 0.6717], ["Lu", 0.7407, 0.1264, 0.8466], ["Lu", 0.6975, 0.6558, 0.5476], ["O", 0.8343, 0.2998, 0.8298], ["O", 0.0421, 0.8238, 0.9569], ["Lu", 0.1889, 0.6566, 0.5585], ["O", 0.0739, 0.1408, 0.8245], ["O", 0.6535, 0.4135, 0.7022], ["Lu", 0.7569, 0.3091, 0.7503], ["O", 0.8273, 0.8941, 0.7313], ["Lu", 0.4129, 0.868, 0.5538], ["O", 0.4089, 0.8334, 0.9575], ["O", 0.5407, 0.0633, 0.8576], ["O", 0.5947, 0.2201, 0.6426], ["O", 0.7135, 0.9257, 0.9417], ["O", 0.5934, 0.1117, 0.9767], ["O", 0.3549, 0.8688, 0.8655], ["O", 0.4046, 0.2319, 0.7303], ["O", 0.6485, 0.2689, 0.8865], ["O", 0.3002, 0.7812, 0.6037], ["O", 0.057, 0.7784, 0.5817], ["O", 0.2884, 0.7692, 0.5109], ["O", 0.546, 0.483, 0.6216], ["Lu", 0.4491, 0.398, 0.569], ["O", 0.4284, 0.7158, 0.693], ["O", 0.8003, 0.0081, 0.6122], ["O", 0.0886, 0.2835, 0.6682], ["O", 0.7994, 0.7933, 0.5074], ["Lu", 0.2162, 0.8437, 0.9185], ["O", 0.1639, 0.3307, 0.7543], ["O", 0.5579, 0.2514, 0.5522], ["O", 0.3044, 0.0268, 0.6671], ["O", 0.2854, 0.6052, 0.7907], ["Lu", 0.4342, 0.6456, 0.628], ["O", 0.3547, 0.2909, 0.6239], ["O", 0.2144, 0.8226, 0.7063], ["O", 0.0985, 0.8542, 0.7967], ["Lu", 0.4743, 0.1181, 0.7865], ["O", 0.784, 0.9332, 0.8441], ["O", 0.0585, 0.5197, 0.5816], ["O", 0.4668, 0.944, 0.4894], ["O", 0.6941, 0.4659, 0.9507], ["Lu", 0.4762, 0.4831, 0.9525], ["O", 0.2808, 0.4761, 0.9503], ["O", 0.8022, 0.7629, 0.5925], ["Lu", 0.2006, 0.9979, 0.8249], ["O", 0.4118, 0.4897, 0.7241], ["Lu", 0.8417, 0.7041, 0.7088], ["Lu", 0.261, 0.6388, 0.7197], ["Lu", 0.7375, 0.4309, 0.6401], ["Lu", 0.4441, 0.1014, 0.6283], ["O", 0.0502, 0.634, 0.745], ["O", 0.0283, 0.3301, 0.8951], ["O", 0.0082, 0.5363, 0.8414], ["Lu", 0.6, 0.4144, 0.8454], ["Lu", 0.0428, 0.4474, 0.7101], ["O", 0.0681, 0.0367, 0.6968], ["Lu", 0.0334, 0.8783, 0.7326], ["Lu", 0.8411, 0.5281, 0.8072], ["O", 0.3222, 0.2675, 0.5083], ["O", 0.6218, 0.1091, 0.4723], ["O", 0.3144, 0.5301, 0.5856], ["Lu", 0.9175, 0.905, 0.5666], ["O", 0.9201, 0.4034, 0.7609], ["O", 0.8884, 0.5289, 0.6711], ["O", 0.0779, 0.1654, 0.9782], ["Lu", 0.1547, 0.8891, 0.6412], ["Lu", 0.4005, 0.9051, 0.7143], ["O", 0.7681, 0.6786, 0.7732], ["O", 0.9461, 0.4496, 0.4906], ["Lu", 0.7027, 0.1636, 0.5868], ["Lu", 0.4563, 0.1283, 0.5214], ["Lu", 0.8924, 0.9255, 0.9015], ["O", 0.4927, 0.5334, 0.886], ["O", 0.148, 0.126, 0.4724], ["Lu", 0.2159, 0.1597, 0.7149], ["O", 0.5493, 0.7456, 0.5822], ["O", 0.2799, 0.1308, 0.8716], ["Lu", 0.3245, 0.3983, 0.783], ["O", 0.5187, 0.5088, 0.5158], ["O", 0.756, 0.5125, 0.8698], ["Lu", 0.1453, 0.1113, 0.5499], ["O", 0.5548, 0.9473, 0.7615], ["O", 0.1864, 0.5275, 0.6701], ["O", 0.0828, 0.9472, 0.8836], ["O", 0.8705, 0.6974, 0.9298], ["Lu", 0.6651, 0.8237, 0.8021], ["O", 0.8814, 0.1186, 0.9008], ["O", 0.8819, 0.3375, 0.9785], ["O", 0.3042, 0.0308, 0.7644], ["Lu", 0.5763, 0.5947, 0.7343], ["Lu", 0.4802, 0.3479, 0.6808], ["Lu", 0.4404, 0.2091, 0.8868], ["Lu", 0.8322, 0.3378, 0.9033], ["Lu", 0.1437, 0.4907, 0.8944], ["O", 0.1321, 0.6137, 0.4805], ["Lu", 0.928, 0.3768, 0.5549], ["O", 0.8014, 0.5212, 0.5787], ["O", 0.8408, 0.2835, 0.6119], ["O", 0.6617, 0.4605, 0.7839], ["Lu", 0.9443, 0.6442, 0.6161], ["Lu", 0.9541, 0.1472, 0.6527], ["O", 0.2205, 0.3987, 0.842], ["Lu", 0.7009, 0.0313, 0.7193], ["O", 0.0747, 0.5857, 0.9633], ["O", 0.562, 0.6577, 0.9696], ["O", 0.455, 0.289, 0.9547], ["O", 0.3234, 0.046, 0.5644], ["Lu", 0.0972, 0.1429, 0.9005], ["O", 0.5941, 0.7672, 0.8705], ["O", 0.7996, 0.2361, 0.5212], ["O", 0.8202, 0.1772, 0.7024], ["Lu", 0.1162, 0.6717, 0.8125], ["O", 0.4552, 0.2953, 0.8231], ["Lu", 0.1835, 0.3926, 0.6179]]}, "structure_after_r2scan": {"lattice_angstrom": [[11.106, 0.0, 0.0], [0.0, 11.106, 0.0], [0.0, 0.0, 30.218]], "sites_fractional": [["Si", 0.0362, 0.0213, 0.4604], ["Ge", 0.2542, 0.2377, 0.4553], ["Si", 0.0302, 0.5143, 0.4578], ["Ge", 0.2389, 0.7265, 0.4575], ["Si", 0.537, 0.9965, 0.4489], ["Ge", 0.7417, 0.2212, 0.4665], ["Si", 0.5474, 0.5272, 0.4651], ["Ge", 0.7635, 0.7459, 0.4544], ["Si", 0.133, 0.3765, 0.4129], ["Ge", 0.3923, 0.1186, 0.4098], ["Si", 0.126, 0.8727, 0.4149], ["Ge", 0.3937, 0.6189, 0.4171], ["Si", 0.6323, 0.3722, 0.4202], ["Ge", 0.8877, 0.1248, 0.4168], ["Si", 0.6417, 0.8664, 0.4064], ["Ge", 0.8981, 0.6239, 0.4111], ["Si", 0.0052, 0.2524, 0.3684], ["Ge", 0.2491, 0.9989, 0.3675], ["Si", 0.0075, 0.7557, 0.3658], ["Ge", 0.2563, 0.5032, 0.3679], ["Si", 0.5097, 0.2568, 0.3682], ["Ge", 0.7583, 0.0072, 0.3663], ["Si", 0.503, 0.7481, 0.3668], ["Ge", 0.7513, 0.4996, 0.3698], ["Si", 0.1223, 0.125, 0.3216], ["Ge", 0.3778, 0.375, 0.3216], ["Si", 0.1223, 0.625, 0.3216], ["Ge", 0.3778, 0.875, 0.3216], ["Si", 0.6223, 0.125, 0.3216], ["Ge", 0.8778, 0.375, 0.3216], ["Si", 0.6223, 0.625, 0.3216], ["Ge", 0.8778, 0.875, 0.3216], ["Si", 0.0027, 0.0, 0.2757], ["Ge", 0.2472, 0.25, 0.2757], ["Si", 0.0027, 0.5, 0.2757], ["Ge", 0.2472, 0.75, 0.2757], ["Si", 0.5027, 0.0, 0.2757], ["Ge", 0.7472, 0.25, 0.2757], ["Si", 0.5027, 0.5, 0.2757], ["Ge", 0.7472, 0.75, 0.2757], ["Si", 0.1223, 0.375, 0.2297], ["Ge", 0.3778, 0.125, 0.2297], ["Si", 0.1223, 0.875, 0.2297], ["Ge", 0.3778, 0.625, 0.2297], ["Si", 0.6223, 0.375, 0.2297], ["Ge", 0.8778, 0.125, 0.2297], ["Si", 0.6223, 0.875, 0.2297], ["Ge", 0.8778, 0.625, 0.2297], ["Si", 0.0027, 0.25, 0.1838], ["Ge", 0.2472, 0.0, 0.1838], ["Si", 0.0027, 0.75, 0.1838], ["Ge", 0.2472, 0.5, 0.1838], ["Si", 0.5027, 0.25, 0.1838], ["Ge", 0.7472, 0.0, 0.1838], ["Si", 0.5027, 0.75, 0.1838], ["Ge", 0.7472, 0.5, 0.1838], ["Si", 0.1223, 0.125, 0.1378], ["Ge", 0.3778, 0.375, 0.1378], ["Si", 0.1223, 0.625, 0.1378], ["Ge", 0.3778, 0.875, 0.1378], ["Si", 0.6223, 0.125, 0.1378], ["Ge", 0.8778, 0.375, 0.1378], ["Si", 0.6223, 0.625, 0.1378], ["Ge", 0.8778, 0.875, 0.1378], ["Si", 0.9974, 0.0006, 0.0932], ["Ge", 0.2457, 0.254, 0.0928], ["Si", 0.9957, 0.5095, 0.092], ["Ge", 0.2351, 0.7647, 0.0922], ["Si", 0.4934, 0.0035, 0.0919], ["Ge", 0.7444, 0.2443, 0.0932], ["Si", 0.4943, 0.5031, 0.0896], ["Ge", 0.7458, 0.7484, 0.0889], ["Si", 0.1067, 0.3726, 0.0503], ["Ge", 0.3621, 0.1239, 0.0448], ["Si", 0.0878, 0.8656, 0.0453], ["Ge", 0.3552, 0.6329, 0.0447], ["Si", 0.6105, 0.3581, 0.0479], ["Ge", 0.8601, 0.1086, 0.0459], ["Si", 0.6013, 0.8661, 0.0471], ["Ge", 0.8819, 0.63, 0.0389], ["Si", 0.9818, 0.2466, 0.0085], ["Ge", 0.1889, 0.031, 0.0054], ["Si", 0.9781, 0.6909, 0.9699], ["Ge", 0.2026, 0.513, 0.0013], ["Si", 0.5105, 0.2165, 0.0001], ["Ge", 0.7066, 0.9945, 0.9973], ["Si", 0.4809, 0.7514, 0.9969], ["Ge", 0.768, 0.4499, 0.005], ["Lu", 0.6961, 0.6358, 0.9152], ["O", 0.9992, 0.9869, 0.5106], ["Lu", 0.5232, 0.9086, 0.9024], ["O", 0.9885, 0.7759, 0.6699], ["Lu", 0.408, 0.6765, 0.8459], ["O", 0.6782, 0.7045, 0.6803], ["O", 0.2326, 0.0099, 0.9511], ["O", 0.6736, 0.1453, 0.778], ["O", 0.5226, 0.692, 0.7899], ["O", 0.0855, 0.2672, 0.5705], ["O", 0.0497, 0.0132, 0.6025], ["Lu", 0.0477, 0.3127, 0.8176], ["O", 0.6533, 0.6306, 0.4726], ["Lu", 0.6578, 0.8569, 0.6276], ["O", 0.2182, 0.6628, 0.8797], ["O", 0.5512, 0.9954, 0.58], ["O", 0.5579, 0.9712, 0.6732], ["Lu", 0.743, 0.1187, 0.8475], ["Lu", 0.6907, 0.6451, 0.5492], ["O", 0.8404, 0.29, 0.8322], ["O", 0.0444, 0.8145, 0.9574], ["Lu", 0.183, 0.6479, 0.5576], ["O", 0.0816, 0.1327, 0.8276], ["O", 0.6526, 0.4088, 0.7033], ["Lu", 0.7596, 0.3016, 0.7503], ["O", 0.832, 0.8865, 0.7355], ["Lu", 0.4097, 0.8631, 0.5549], ["O", 0.4133, 0.8299, 0.959], ["O", 0.5431, 0.0572, 0.8582], ["O", 0.5977, 0.2217, 0.6417], ["O", 0.717, 0.9223, 0.9449], ["O", 0.5982, 0.1103, 0.9811], ["O", 0.3576, 0.8608, 0.8666], ["O", 0.4081, 0.2262, 0.731], ["O", 0.6518, 0.2599, 0.8876], ["O", 0.2942, 0.7729, 0.6036], ["O", 0.0515, 0.7683, 0.5824], ["O", 0.284, 0.7659, 0.5114], ["O", 0.5445, 0.4794, 0.6218], ["Lu", 0.4487, 0.3918, 0.5698], ["O", 0.43, 0.7102, 0.693], ["O", 0.7971, 0.9982, 0.6121], ["O", 0.0895, 0.2762, 0.6691], ["O", 0.7952, 0.787, 0.5095], ["Lu", 0.2168, 0.8342, 0.9193], ["O", 0.1669, 0.3214, 0.7555], ["O", 0.5512, 0.2401, 0.5534], ["O", 0.3071, 0.0206, 0.6675], ["O", 0.2902, 0.5963, 0.7923], ["Lu", 0.4254, 0.6377, 0.6281], ["O", 0.3546, 0.2861, 0.6252], ["O", 0.2163, 0.8165, 0.7071], ["O", 0.1044, 0.8453, 0.798], ["Lu", 0.4791, 0.112, 0.7864], ["O", 0.784, 0.9246, 0.8476], ["O", 0.0548, 0.511, 0.5828], ["O", 0.4652, 0.9383, 0.4902], ["O", 0.6948, 0.4587, 0.9524], ["Lu", 0.4788, 0.4775, 0.9532], ["O", 0.284, 0.4684, 0.9533], ["O", 0.7969, 0.7527, 0.5938], ["Lu", 0.207, 0.9889, 0.8264], ["O", 0.4141, 0.4852, 0.7256], ["Lu", 0.8453, 0.697, 0.7111], ["Lu", 0.2621, 0.6317, 0.7209], ["Lu", 0.7345, 0.4153, 0.6404], ["Lu", 0.4447, 0.098, 0.6284], ["O", 0.0574, 0.62, 0.7468], ["O", 0.0334, 0.3211, 0.898], ["O", 0.0119, 0.5289, 0.8443], ["Lu", 0.6038, 0.407, 0.8465], ["Lu", 0.0437, 0.4397, 0.711], ["O", 0.0701, 0.0322, 0.6981], ["Lu", 0.0374, 0.8748, 0.7341], ["Lu", 0.8459, 0.5192, 0.8091], ["O", 0.3162, 0.2647, 0.5088], ["O", 0.6199, 0.1037, 0.4734], ["O", 0.3097, 0.5214, 0.5846], ["Lu", 0.9124, 0.8939, 0.5665], ["O", 0.9238, 0.3932, 0.7625], ["O", 0.8871, 0.5187, 0.6726], ["O", 0.0796, 0.1614, 0.9816], ["Lu", 0.1528, 0.878, 0.6415], ["Lu", 0.4035, 0.8992, 0.7144], ["O", 0.7752, 0.6709, 0.7759], ["O", 0.9449, 0.4477, 0.4917], ["Lu", 0.7017, 0.1542, 0.5861], ["Lu", 0.4479, 0.1247, 0.5202], ["Lu", 0.8949, 0.9199, 0.9041], ["O", 0.4941, 0.5254, 0.8872], ["O", 0.1446, 0.1201, 0.4732], ["Lu", 0.2184, 0.1535, 0.7149], ["O", 0.5436, 0.7377, 0.5839], ["O", 0.2859, 0.1175, 0.8756], ["Lu", 0.3268, 0.3907, 0.7838], ["O", 0.5193, 0.5028, 0.5165], ["O", 0.7604, 0.5032, 0.8719], ["Lu", 0.1405, 0.1018, 0.5506], ["O", 0.5585, 0.9399, 0.7627], ["O", 0.192, 0.518, 0.6713], ["O", 0.0852, 0.9388, 0.8848], ["O", 0.8698, 0.6885, 0.9337], ["Lu", 0.6705, 0.816, 0.803], ["O", 0.8842, 0.1119, 0.9035], ["O", 0.8847, 0.335, 0.9813], ["O", 0.3082, 0.0248, 0.7655], ["Lu", 0.5785, 0.5897, 0.7344], ["Lu", 0.4786, 0.3441, 0.6817], ["Lu", 0.4437, 0.2037, 0.8874], ["Lu", 0.8374, 0.3262, 0.9051], ["Lu", 0.1479, 0.4811, 0.8959], ["O", 0.1302, 0.6093, 0.4807], ["Lu", 0.9263, 0.37, 0.5553], ["O", 0.7974, 0.5113, 0.5799], ["O", 0.8415, 0.2719, 0.6114], ["O", 0.6669, 0.4526, 0.7851], ["Lu", 0.9388, 0.6343, 0.6171], ["Lu", 0.9556, 0.1401, 0.6523], ["O", 0.2246, 0.3884, 0.8437], ["Lu", 0.7059, 0.0216, 0.7206], ["O", 0.0781, 0.5787, 0.9665], ["O", 0.5644, 0.651, 0.9718], ["O", 0.4572, 0.2832, 0.9562], ["O", 0.3203, 0.0413, 0.565], ["Lu", 0.1017, 0.1337, 0.903], ["O", 0.5964, 0.7589, 0.8722], ["O", 0.7947, 0.2324, 0.5212], ["O", 0.821, 0.1693, 0.7022], ["Lu", 0.1204, 0.6623, 0.8138], ["O", 0.458, 0.2877, 0.8237], ["Lu", 0.1822, 0.3846, 0.6182]]}, "definitions": "The barrier for holes is the channel's valence edge less the insulator's, and that for electrons is the insulator's conduction edge less the channel's. By our own rule, the glass's valence edge passes over one filled level for every 20 anions, which in oxides usually puts it 0.2 to 0.7 eV under the highest, and with nitrogen can put it further. Its conduction edge passes over up to as many empty levels that are spread over fewer than ten atoms.", "run_times": ["r²SCAN and HSE06 on the channel's crystal in our DFT code (8 atoms): 40 s on 16 vCPUs (AMD EPYC).", "melt, quench and vibrations of the glass with PET-MAD, 6 runs (100 atoms): 776 to 1,995 s each on 4 vCPUs (AMD EPYC, Intel Xeon).", "r²SCAN relaxation of the glass in our DFT code, 6 runs (100 atoms): 135 to 831 s each on 16 vCPUs (AMD EPYC).", "levels of the glass in our DFT code, once with HSE06 and twice with dielectric-dependent PBE0, 6 runs (100 atoms): 531 to 915 s each on 16 vCPUs (AMD EPYC, Intel Xeon).", "melt and quench of the insulator on the channel with PET-MAD, 10 runs (219 atoms): 887 to 3,743 s each on 16 vCPUs (AMD EPYC, Intel Xeon).", "r²SCAN relaxation of the stack in our DFT code, 10 runs (219 atoms): 185 to 736 s each on 16 vCPUs (AMD EPYC, Intel Xeon)."]}